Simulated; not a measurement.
{"fragment": "SiCl4", "formula": "SiCl4", "covered_by": "N(CH3)2*, 5 in the cell, or 3.7 a nm²", "face": "C54-TiSi₂(111)", "about": "Part of a network of reactions for the thermal atomic layer deposition of TiSi2 on itself. The slab was cut from the crystal at rev-vdW-DF2's lattice (a = 4.805, b = 8.267, c = 8.541 Å), and is 6.9 Å thick, with its lowest 42% of atoms held and Si outermost. In rev-vdW-DF2 it had the lowest surface energy of 26 endings of 9 low-index faces that aren't polar, each in its smallest cell, at chemical potentials midway between those of the film's equilibria with its two neighbouring solids. In rev-vdW-DF2's tests of this slab with Cl, CO and an adatom, a finer k-mesh than the energies' moved an energy of adsorption by up to 0.01 eV (1.1%), a wider cell (where the site was the same) by 0.006 eV (0.5%), and more held layers by 0.04 eV (3.5%), where the percentages are of those energies' mean size. The film is taken to be this form of the crystal, though it may grow in another, or be amorphous.", "method": "Plane-wave PAW DFT in our DFT code. rev-vdW-DF2 made the structures and vibrations, from starts that learned potentials proposed, and r²SCAN+rVV10, optB88-vdW and RPBE are single points on those structures. optB88-vdW is close kin to rev-vdW-DF2, so their agreement shows little. RPBE has no dispersion, so it binds large fragments too weakly, to the slab and to each other. A star marks what is adsorbed. Energies are electronic, with no zero-point energy unless they say so. PET-MAD ran with D3 dispersion. The slab is Ti24Si48, with its lowest 30 atoms held, in a cell of 1.36 nm² by 27.5 Å, with a dipole correction. Its k-mesh is 2×2 shifted for structures and 3×3 for energies, which are extrapolated from a Gaussian smearing of 0.2 eV. Each energy had a search for lower electronic states. rev-vdW-DF2's also tested for a magnet, and the other methods have spin only where it found one. In a bond or a structure the slab's atoms are marked (s) and the layer's (l), and z is from the slab's highest atom under the layer alone. Atoms count as bonded within 1.22 times the sum of their covalent radii plus 0.1 Å, and hollows of different stacking aren't told apart. Wavenumbers are with the slab held still, so by the reduced mass the stretch of a bond to one of its atoms is too low, by up to about half where that atom is much the lighter. The layer is held still too, so the stretch of a heavy atom's bond to one of its light atoms can be several times too low. The layer's copies are spectators, and whatever the equation names is added to them. Every structure has that same count, which stay whole on the slab but are arranged anew, and its energy is taken against the layer alone, as its own search arranged it, which needn't be the lowest way. What is added can squeeze the spectators into the rest of a small cell, which can cost more than on a wide face at this coverage. Only a metal atom that is added, bare or in a complex, may bond to spectators, and not if one of its ligands is their like. Any other bond to one counts as another species, and so as another step. Whether such a layer would form, or last at a process's temperature, isn't tested here.", "the_layer_alone_in_rev-vdW-DF2": {"copies_by_their_bonds": {"N to 1 Si and 1 Ti": 3, "N to 1 Si": 2}}, "known_errors": ["Against 9 binding energies of H, O and small molecules on Ru, Rh and Ir, derived from measurements, the mean absolute error was 0.33 eV (29% of the mean size) in rev-vdW-DF2, 0.49 (43%) in r²SCAN+rVV10, 0.33 (29%) in optB88-vdW and 0.29 (25%) in RPBE. In rev-vdW-DF2, all of them were too strong. RPBE's error is mostly that of NH₃ and two alkanes, which it binds too weakly or not at all. In rev-vdW-DF2, 7 differences between them of over 0.2 eV (0.61 on average) were 25% off, and 100% had the right sign. So rev-vdW-DF2 missed our pass mark (0.2 eV and 25%, with differences under 50% off and 85% right in sign). Trends between faces are barely tested. No measured case had a halogen, a precursor or a large ligand, or was on Mo or a compound.", "That check is of clean faces. Among spectators only two values were checked, water's binding among O on Ru and CO's barrier to burning among O on Rh (with 0.44 of a layer, against the measured 0.5), and the mean absolute error was 0.18 eV (20% of the mean size) in rev-vdW-DF2, 0.33 (37%) in r²SCAN+rVV10, 0.18 (21%) in optB88-vdW and 0.27 (30%) in RPBE. These are too few for a pass.", "A lower arrangement may exist. A fragment that is no step's reactant has seldom had such a start.", "Of 161 random states and tops on covered faces, a search twice as long from another seed found one lower by over 0.1 eV for 29 (18%), by 1.12 eV at most, and only a higher one for 25. It found one for 1 of the 2 that had none.", "In 14 random cases with no spin in the narrower cells, VASP's r²SCAN+rVV10 gave the saddles' heights over their two ends within 0.008 eV of this program's on average (1.0% of their mean size), and 0.04 eV at worst."], "search": "The learned potential PET-MAD relaxed 56 starts, and then 32 changes to the lowest. The starts brought the free molecule down onto the layer or into a hole in it, or took its poses from the clean face, so a lower form may lie behind a barrier. Another learned potential relaxed the lowest again. DFT relaxed 5 of the proposed structures.", "reaction": "SiCl4(g) → SiCl4*", "its_energy_eV": {"covered": {"rev-vdW-DF2": -0.35, "r²SCAN+rVV10": -0.37, "optB88-vdW": -0.5, "RPBE": 0.23, "range": "0.73 eV, 201% of their mean size (0.15 eV without RPBE)", "signs": "differ, but only by RPBE's"}, "clean": {"rev-vdW-DF2": -0.38, "r²SCAN+rVV10": -0.39, "optB88-vdW": -0.49, "RPBE": 0.21}}, "rise_from_the_clean_face_eV": {"rev-vdW-DF2": 0.03, "r²SCAN+rVV10": 0.01, "optB88-vdW": -0.01, "RPBE": 0.02, "range": "0.04 eV, of values near zero (0.04 eV without RPBE)", "signs": "too near zero to tell"}, "in_rev-vdW-DF2": {"bonded": "it lies clear of the slab", "bonded_on_the_clean_face": "no bond to the slab", "bonds_to_the_slab_Å": "none, and the nearest contact is 3.81 Å", "own_bonds_Å": {"Cl1–Si2": 2.04, "Si2–Cl3": 2.04, "Si2–Cl4": 2.03, "Si2–Cl5": 2.04}, "bader_charge_e": -0.02, "bader_charges_e": {"Cl1": -0.72, "Si2": 2.86, "Cl3": -0.72, "Cl4": -0.72, "Cl5": -0.72}, "work_function_eV": {"the_layer_alone": 3.29, "with_it": 3.35}, "wavenumbers_cm-1": "12 16 25 28 33 56 139 143 206 207 208 390 579 584 592", "to_the_nearest_spectators_Å": ["Cl4–H(l) 2.98", "Cl5–H(l) 3.08", "Cl4–C(l) 3.43"], "structure_Å": "Cl1 0.00 0.00 6.82; Si2 0.94 -0.75 5.18; Cl3 2.90 -0.18 5.20; Cl4 0.04 -0.07 3.49; Cl5 0.85 -2.79 5.22; H(l) -2.25 -1.77 2.65; H(l) 2.21 -2.31 2.50; C(l) 1.84 2.64 2.38"}, "run_times": ["a search for a fragment's layers with the learned potential PET-MAD (180 atoms): 5,243 s on 16 vCPUs (AMD EPYC).", "anneals by molecular dynamics, and relaxations with a learned potential, and not DFT (117 atoms): 127 s on one shared H100.", "relaxations with a learned potential, and not DFT, 2 runs (117 to 122 atoms): 1 to 2 s each on one shared H100.", "rev-vdW-DF2 relaxation of a slab in our DFT code, 10 runs (117 to 122 atoms): 136 to 477 s each on 16 vCPUs (AMD EPYC, Intel Xeon).", "rev-vdW-DF2 single point on a slab in our DFT code, with a search for lower electronic states, 4 runs (117 to 122 atoms): 24 to 427 s each on 16 vCPUs (AMD EPYC, Intel Xeon).", "a search for a fragment's poses with the learned potential PET-MAD (77 atoms): 697 s on 16 vCPUs (AMD EPYC).", "a search for a fragment's poses among spectators with the learned potential PET-MAD (122 atoms): 433 s on 16 vCPUs (AMD EPYC).", "r²SCAN+rVV10 single point on a slab in our DFT code, with a search for lower electronic states, 2 runs (117 to 122 atoms): 230 to 289 s each on 16 vCPUs (Intel Xeon).", "optB88-vdW single point on a slab in our DFT code, with a search for lower electronic states, 2 runs (117 to 122 atoms): 120 to 151 s each on 16 vCPUs (Intel Xeon).", "RPBE single point on a slab in our DFT code, with a search for lower electronic states, 2 runs (117 to 122 atoms): 59 to 66 s each on 16 vCPUs (AMD EPYC, Intel Xeon).", "rev-vdW-DF2 force constants of an adsorbate by finite differences in our DFT code (122 atoms): 1,005 s on 16 vCPUs (Intel Xeon)."]}